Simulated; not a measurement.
{"film": "amorphous InGaZnO₄ (cooled at 3 K/ps)", "defect": "an oxygen vacancy", "method": "Plane-wave PAW DFT in VASP 6.6.1, with the potentials In_d, Ga_d_GW, Zn, O and H, at 450 eV, in a periodic amorphous cell of about 72 metal atoms, made self-consistent at the one k-point (¼, ¼, ¼). Each run begins with a rough one in PBEsol, which in a charged cell gives a BRMIX warning, as it starts from neutral atoms. Every run is a single point at a structure that r²SCAN relaxed in our DFT code, in a cell that a learned potential had quenched. A defect's structure is a minimum from a search about one site. It needn't be the lowest there, nor its charge the stable one. The cell has one defect for about 100 O, and a uniform background cancels any charge. Its O are matched to the perfect film's by the least movement, which also names any vacant site, and a distance from the defect is from the nearest of that site and its H. The O K edge is the absorption of X-rays by one O's 1s electron, in the dipole approximation, as the mean of three polarisations. The cell is made self-consistent, without spin, with a whole 1s electron or half of one taken from that O and from the cell, in the meta-GGA r²SCAN or LAK. With that density held, the empty levels are found at four special k-points. A line's energy is its level, plus the cost in total energy of the whole hole in the same functional, plus one constant for each method, which puts crystalline ZnO's highest peak at 537.6 eV, the median of seven published spectra, which span 1.1 eV. Lines are Gaussians, 1 eV wide at half height, and there are no vibrations or excitations of a second electron. Everything is for 528 to 548 eV. The edge is where the cross-section first reaches 0.25 Mb, the mean energy is weighted by it, and a peak is a maximum that stands out by 3% of the highest. An initial-state shift is the depth of r²SCAN's 1s level with no hole, less the mean in the perfect cell. For that, the levels of the half of the atoms that lie furthest from the defect are aligned with the perfect cell's. The O is the hydroxyl's, or at a vacancy the one within 4 Å whose level the vacancy changes most, up or down. It's compared with the O at the same site of the perfect film. A film's spectrum would be the mean over all its O. The initial-state shifts aren't corrected for the charged defect's periodic images or background. In, Ga and Zn count as bonded to O within 2.65, 2.35 and 2.5 Å, and to H within 2.45, 2.2 and 2.25, and H to O within 1.3.", "film's_making": "The film is modelled by 8 cubic, periodic and stoichiometric cells of 168 atoms, with no surface and no hydrogen of their own. A learned potential cooled each from a melt, at 3 K/ps from 1,900 to 700 K, at no pressure. r²SCAN relaxed the cells to zero pressure, though a cube keeps a shear stress of about 1 GPa, and aged them: it put a vacancy (neutral, and +2) or a proton at each O, or a hydride beside each metal atom, relaxed, undid that and relaxed again, and kept any form that was over 0.04 eV lower with no O–O or metal–metal bond. A wider search can still find lower ones. A sputtered or ALD film isn't made so, and its structure may differ.", "known_errors": "At three sites in r²SCAN with a whole hole, a 3×3×3 mesh in place of the four k-points changed the cross-section by 1% on average, and moved the edge and peaks by at most 0.1 eV, though a faint peak can come or go. No larger cell was tried, and no second code has repeated a spectrum.", "lab_check": "Six measured peaks of crystalline β-Ga₂O₃, In₂O₃ and Mg(OH)₂ were compared with our nearest ones. On the scale that we had fixed beforehand, from the highest peaks of ZnO and MgO, r²SCAN's with a whole hole were 1.0 eV off on average, or 30% of the peaks' spacing, which misses our bar of 15%. That matched different peaks of MgO, so after seeing the spectra we set the scale here on ZnO alone. On it the miss is 0.5 eV (15%) with a whole hole in either functional, which is no fresh test. Half a hole does as well on the oxides, but gives no separate first peak in the hydroxide. The heights weren't checked, and we found no measured spectrum of a film like these or of a defect.", "series": "O K edges: oxygen vacancies in amorphous InGaZnO₄ (cooled at 3 K/ps)", "cell": {"name": "cell 6, site 91", "atoms_with_no_defect": "In24 Ga24 Zn24 O96", "side_Å": 12.9, "film's_density_g/cm³": 5.88}, "charge": "+2", "metals_about_the_vacant_site_in_the_perfect_film": "In2GaZn", "atoms_within_4_Å_of_the_defect_or_described_below,_by_their_numbers_in_this_cell,_xyz_in_Å": "the vacant site: 0.00 0.00 0.00; O 103: -0.57 -1.32 -1.49; Zn 53: -1.86 -1.29 0.03; Ga 24: 1.53 1.70 0.42; In 0: 1.29 -0.64 -1.88; In 8: -0.32 -0.22 2.36; O 130: -2.21 0.12 1.31; O 91: 0.18 2.53 -0.53; O 110: 0.49 1.63 2.00; O 100: 2.54 0.54 -0.58; O 142: 1.69 -1.06 2.01; O 101: -0.74 -2.21 1.74; O 92: 2.36 -2.12 -1.01; O 135: 1.69 1.02 -3.04; Zn 71: 0.73 2.76 -2.35; Zn 50: 1.15 -2.99 1.87; In 6: 3.52 -1.15 0.41; Zn 69: -3.52 1.33 0.48; O 157: -2.43 -3.03 -0.65; In 7: -0.77 -3.39 -1.88", "O": "atom 100", "is": "the most changed O within 4 Å", "neighbours_(and_how_many_O_each_metal_has)": "Ga at 1.84 Å (4 O), In at 2.16 Å (4 O), In at 2.19 Å (6 O), In at 2.44 Å (6 O)", "from_the_defect_Å": 2.66, "in_the_perfect_film": "Ga at 1.96 Å (5 O), In at 2.16 Å (6 O), In at 2.21 Å (6 O), In at 2.26 Å (5 O)", "moved_from_there_Å": 0.2, "initial-state_shift_in_r²SCAN_eV": 0.4, "of_which_the_change_from_the_perfect_film_eV": 0.61, "absorption_in_the_perfect_film": {"cross-section_in_Mb_at_every_0.5_eV_from_528_eV": {"r²SCAN, whole hole": "0.00 0.00 0.00 0.00 0.00 0.01 0.03 0.09 0.22 0.48 0.86 1.22 1.30 1.01 0.63 0.50 0.54 0.64 0.75 0.75 0.63 0.55 0.60 0.62 0.60 0.60 0.59 0.61 0.59 0.52 0.44 0.36 0.29 0.28 0.30 0.30 0.30 0.31 0.32 0.31 0.31", "r²SCAN, half a hole": "0.00 0.00 0.00 0.00 0.01 0.03 0.07 0.13 0.26 0.46 0.79 1.16 1.31 1.05 0.73 0.63 0.66 0.77 0.92 0.90 0.76 0.73 0.74 0.73 0.73 0.71 0.74 0.77 0.75 0.68 0.55 0.41 0.36 0.38 0.37 0.35 0.36 0.37 0.36 0.34 0.33", "LAK, whole hole": "0.00 0.00 0.00 0.00 0.00 0.01 0.04 0.10 0.23 0.48 0.84 1.17 1.23 0.97 0.64 0.52 0.54 0.61 0.69 0.70 0.60 0.53 0.57 0.59 0.57 0.56 0.55 0.57 0.58 0.53 0.46 0.37 0.30 0.28 0.30 0.30 0.29 0.31 0.31 0.31 0.30"}, "peaks_in_eV_(and_Mb)": {"r²SCAN, whole hole": "533.8 (1.31), 537.2 (0.77), 539.3 (0.62)", "r²SCAN, half a hole": "533.9 (1.32), 537.2 (0.94), 541.6 (0.77)", "LAK, whole hole": "533.8 (1.25), 537.2 (0.71), 539.4 (0.59)"}, "edge_eV": {"r²SCAN, whole hole": 532.09, "r²SCAN, half a hole": 531.98, "LAK, whole hole": 532.06}, "mean_energy_eV": {"r²SCAN, whole hole": 538.45, "r²SCAN, half a hole": 538.66, "LAK, whole hole": 538.46}}, "absorption_with_the_defect": {"cross-section_in_Mb_at_every_0.5_eV_from_528_eV": {"r²SCAN, whole hole": "0.00 0.00 0.00 0.00 0.00 0.01 0.04 0.11 0.23 0.46 0.83 1.10 1.10 0.96 0.80 0.73 0.77 0.77 0.72 0.70 0.66 0.59 0.54 0.52 0.46 0.41 0.41 0.43 0.41 0.41 0.41 0.42 0.41 0.40 0.41 0.40 0.39 0.40 0.42 0.42 0.41", "r²SCAN, half a hole": "0.00 0.00 0.00 0.00 0.00 0.02 0.06 0.13 0.24 0.45 0.74 0.98 1.11 1.11 0.93 0.85 0.90 0.90 0.91 0.93 0.86 0.77 0.73 0.63 0.53 0.50 0.52 0.50 0.49 0.48 0.49 0.48 0.46 0.49 0.49 0.46 0.46 0.48 0.47 0.46 0.43", "LAK, whole hole": "0.00 0.00 0.00 0.00 0.00 0.01 0.06 0.13 0.25 0.49 0.84 1.04 1.03 0.92 0.78 0.74 0.77 0.75 0.67 0.64 0.62 0.56 0.51 0.48 0.44 0.40 0.40 0.41 0.39 0.39 0.40 0.42 0.41 0.40 0.40 0.39 0.38 0.40 0.42 0.42 0.41"}, "peaks_in_eV_(and_Mb)": {"r²SCAN, whole hole": "533.7 (1.13), 536.2 (0.78)", "r²SCAN, half a hole": "534.2 (1.14), 537.4 (0.93), 544.8 (0.50)", "LAK, whole hole": "533.7 (1.05), 536.1 (0.78), 543.7 (0.42)"}, "edge_eV": {"r²SCAN, whole hole": 532.06, "r²SCAN, half a hole": 532.03, "LAK, whole hole": 531.99}, "mean_energy_eV": {"r²SCAN, whole hole": 538.63, "r²SCAN, half a hole": 538.82, "LAK, whole hole": 538.62}}, "change_from_the_perfect_film_eV": {"edge": {"r²SCAN, whole hole": -0.02, "r²SCAN, half a hole": 0.05, "LAK, whole hole": -0.07}, "mean energy": {"r²SCAN, whole hole": 0.18, "r²SCAN, half a hole": 0.16, "LAK, whole hole": 0.16}}, "run_times": ["r²SCAN ground state, with core levels and field gradients, in VASP, 2 runs (167 to 168 atoms): 732 to 799 s each on 16 vCPUs (AMD EPYC).", "r²SCAN single point with a core hole, and its absorption at that density, in VASP, 2 runs (167 to 168 atoms): 2,233 to 3,407 s each on 16 vCPUs (AMD EPYC, Intel Xeon).", "r²SCAN single point with half a core hole, and its absorption at that density, in VASP, 2 runs (167 to 168 atoms): 1,711 to 2,191 s each on 16 vCPUs (AMD EPYC, Intel Xeon).", "LAK single point with a core hole, and its absorption at that density, in VASP, 2 runs (167 to 168 atoms): 1,646 to 2,445 s each on 16 vCPUs (AMD EPYC).", "LAK ground state, with core levels and field gradients, in VASP, 2 runs (167 to 168 atoms): 589 to 1,612 s each on 16 vCPUs (AMD EPYC)."]}